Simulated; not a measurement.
{"series": "β-Hydride elimination from NiPr2 in In(NiPr2)Z2, in the gas", "what_changes": "the ligand Z, which stays", "about": "These values are gathered from the members' own records, and the series may have further members that aren't given here. A pair of members is compared in the methods that have both. The methods disagree on it if two put it in opposite orders, each by more than any stated margin, and it's otherwise too close to tell if one is within that margin. Signs are counted likewise. A percentage is null where the mean size is within the margin. Agreement between methods doesn't show that they're right.", "quantities": [{"quantity": "the reaction's enthalpy at 298 K, in kJ/mol", "methods_and_checks": ["Single points, in Gaussian bases, on PBE0-D3(BJ) structures, with shared vibrational and spin–orbit terms. CCSD(T) is in a triple-zeta basis, with MP2's correction to quadruple zeta. A member may never have been made. The check that follows covers only the members that are marked as within it. On 16 measured enthalpies of reductive elimination (of H2, CH4, SiH4 or a halogen, mostly from groups 13 and 14), ωB97M-V is off by a mean of 11 kJ/mol (3.7%), and passes the marks that were set beforehand."], "members": [{"member": "InH2(NiPr2) (Z = H)", "ωB97M-V": 82.9, "PBE0-D3(BJ)": 88.8, "r²SCAN-D4": 84.6, "ωB97M(2)": 90.1, "CCSD(T)": 91.9}, {"member": "InMe2(NiPr2) (Z = Me)", "ωB97M-V": 84.4, "PBE0-D3(BJ)": 88.8, "r²SCAN-D4": 83.7, "ωB97M(2)": 90.6, "CCSD(T)": 92.8}, {"member": "InCl2(NiPr2) (Z = Cl)", "ωB97M-V": 73.9, "PBE0-D3(BJ)": 79.6, "r²SCAN-D4": 72.8, "ωB97M(2)": 80.5, "CCSD(T)": 81.1}, {"member": "In(NiPr2)3 (Z = NiPr2, diisopropylamido)", "ωB97M-V": 67.5, "PBE0-D3(BJ)": 68.5, "r²SCAN-D4": 59.3, "ωB97M(2)": 66.5}], "agreement": {"margin": 4.0, "all methods": {"on_each_member's_sign": {"agree": 4, "disagree": 0}, "on_each_pair's_order": {"agree": 5, "disagree": 0, "too_close_to_tell": 1}}, "PBE0-D3(BJ) against ωB97M-V": {"on_each_member's_sign": {"agree": 4, "disagree": 0}, "on_each_pair's_order": {"agree": 5, "disagree": 0, "too_close_to_tell": 1}, "mean_difference": 4.25, "mean_absolute_difference_as_percent_of_the_mean_size": 5.5, "mean_absolute_difference_in_changes_between_members_as_percent_of_their_mean_size": 26.8}, "r²SCAN-D4 against ωB97M-V": {"on_each_member's_sign": {"agree": 4, "disagree": 0}, "on_each_pair's_order": {"agree": 5, "disagree": 0, "too_close_to_tell": 1}, "mean_difference": -2.08, "mean_absolute_difference_as_percent_of_the_mean_size": 3.8, "mean_absolute_difference_in_changes_between_members_as_percent_of_their_mean_size": 50.4}, "ωB97M(2) against ωB97M-V": {"on_each_member's_sign": {"agree": 4, "disagree": 0}, "on_each_pair's_order": {"agree": 5, "disagree": 0, "too_close_to_tell": 1}, "mean_difference": 4.75, "mean_absolute_difference_as_percent_of_the_mean_size": 6.8, "mean_absolute_difference_in_changes_between_members_as_percent_of_their_mean_size": 41.9}, "CCSD(T) against ωB97M-V": {"on_each_member's_sign": {"agree": 3, "disagree": 0}, "on_each_pair's_order": {"agree": 2, "disagree": 0, "too_close_to_tell": 1}, "mean_difference": 8.2, "mean_absolute_difference_as_percent_of_the_mean_size": 10.2, "mean_absolute_difference_in_changes_between_members_as_percent_of_their_mean_size": 17.1}}}, {"quantity": "the saddle point's enthalpy over the separate reactants at 298 K, in kJ/mol", "methods_and_checks": ["Single points, in Gaussian bases, on PBE0-D3(BJ) structures, with shared vibrational and spin–orbit terms. CCSD(T) is in a triple-zeta basis, with MP2's correction to quadruple zeta. A member may never have been made. The check that follows covers only the members that are marked as within it. A check on 9 measured activation energies (of β-hydride elimination from alkyls of B, Al and Ga, and of the decay of SiH4, Si2H6 and GeH4) missed its marks, as only 5 gave a saddle in PBE0. With ωB97M-V added for such saddles, 9 of the same cases give one, and ωB97M-V is off by a mean of 10 kJ/mol (6.3%), and most on Si2H6, whose saddle lies under its products. Its changes between like molecules are 83% off, and too few are clear for a verdict."], "members": [{"member": "InH2(NiPr2) (Z = H)", "ωB97M-V": 120.2, "PBE0-D3(BJ)": 115.9, "r²SCAN-D4": 104.1, "ωB97M(2)": 122.0, "CCSD(T)": 122.3}, {"member": "InMe2(NiPr2) (Z = Me)", "ωB97M-V": 120.1, "PBE0-D3(BJ)": 115.7, "r²SCAN-D4": 102.4, "ωB97M(2)": 121.1, "CCSD(T)": 121.1}, {"member": "InCl2(NiPr2) (Z = Cl)", "ωB97M-V": 136.6, "PBE0-D3(BJ)": 133.8, "r²SCAN-D4": 123.1, "ωB97M(2)": 137.7, "CCSD(T)": 138.9}, {"member": "In(NiPr2)3 (Z = NiPr2, diisopropylamido)", "ωB97M-V": 130.4, "PBE0-D3(BJ)": 126.5, "r²SCAN-D4": 114.0, "ωB97M(2)": 130.3}], "agreement": {"margin": 4.0, "all methods": {"on_each_member's_sign": {"agree": 4, "disagree": 0}, "on_each_pair's_order": {"agree": 5, "disagree": 0, "too_close_to_tell": 1}}, "PBE0-D3(BJ) against ωB97M-V": {"on_each_member's_sign": {"agree": 4, "disagree": 0}, "on_each_pair's_order": {"agree": 5, "disagree": 0, "too_close_to_tell": 1}, "mean_difference": -3.85, "mean_absolute_difference_as_percent_of_the_mean_size": 3.0, "mean_absolute_difference_in_changes_between_members_as_percent_of_their_mean_size": 8.7}, "r²SCAN-D4 against ωB97M-V": {"on_each_member's_sign": {"agree": 4, "disagree": 0}, "on_each_pair's_order": {"agree": 5, "disagree": 0, "too_close_to_tell": 1}, "mean_difference": -15.9, "mean_absolute_difference_as_percent_of_the_mean_size": 12.6, "mean_absolute_difference_in_changes_between_members_as_percent_of_their_mean_size": 21.6}, "ωB97M(2) against ωB97M-V": {"on_each_member's_sign": {"agree": 4, "disagree": 0}, "on_each_pair's_order": {"agree": 5, "disagree": 0, "too_close_to_tell": 1}, "mean_difference": 0.95, "mean_absolute_difference_as_percent_of_the_mean_size": 0.8, "mean_absolute_difference_in_changes_between_members_as_percent_of_their_mean_size": 9.7}, "CCSD(T) against ωB97M-V": {"on_each_member's_sign": {"agree": 3, "disagree": 0}, "on_each_pair's_order": {"agree": 2, "disagree": 0, "too_close_to_tell": 1}, "mean_difference": 1.8, "mean_absolute_difference_as_percent_of_the_mean_size": 1.4, "mean_absolute_difference_in_changes_between_members_as_percent_of_their_mean_size": 7.9}}}]}